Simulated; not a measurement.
{"material": "amorphous Si₉₃Mg₇ oxynitride with 40% N", "family": "silicate glasses and oxynitrides", "design": {"base": "Si", "second": "Mg", "second_percent": 7, "third": null, "third_percent": 0, "fourth": null, "fourth_percent": 0, "nitrogen": 40}, "nominal_atomic_percent": {"Mg": 2.68, "N": 24.66, "O": 37.0, "Si": 35.65}, "method": "One cell of this glass, which learned potentials quenched from the melt and DFT then relaxed. One cell's values scatter about the glass's. Springs kept the hot anions from pairing. So fast a quench leaves more disorder than a real glass has, and the composition may really crystallise or unmix. VASP then calculated the cells in r²SCAN+rVV10 at one k-point, without spin. A cell counts as relaxed if no force is over 0.15 eV/Å. A learned potential proposes how the ions follow a strain or a field, and directions in which it slides are pinned. That can leave one cell's modulus a fifth too high. The moduli are Voigt's averages, an upper bound. Neighbours are counted within 1.32 times the cation's usual distance to its three nearest anions, and their means are over the cations. The mean bond length averages each kind of bond's median. The formation energy is from the elements' crystals and molecules, whose runs had their own cutoff and k-meshes, with no correction. The electrons' responses are plain r²SCAN's. The spectrum is of independent electrons on a finer mesh, with the empty bands raised by HSE06's shift. Tauc's line is fitted where α is 30,000 to 200,000 per cm, and no gap is given where it ends well below the cells' lowest transitions. The index is at 633 nm, from ε∞ in a finite field, with that spectrum's dispersion.", "check_against_measurements": {"summary": "Against measurements on dense films and bulk glasses of oxides and oxynitrides, this method's mean error, and its root-mean-square error in a change, were: density 1% low and 5% (45 cases); Young's modulus 18% low and 21% (29 cases); index 1% high and 3% (34 cases); dielectric constant κ 3% low and 37% (76 cases); Tauc gap 13% low and 23% (31 cases, and 1 with no value). Over amorphous materials of all sorts, they were 1% high and 2% for 50 bond lengths, and 1% high and 13% for 53 coordination numbers. No formation energy or thermal conductivity was compared.", "properties": {"density": {"bar": "met", "least_change_taken_as_resolved": "12%"}, "Young's modulus": {"bar": "missed, with an error in a change of 21% (23% among films), against a bar of 11% and 64% for predicting no change", "least_change_taken_as_resolved": "26%"}, "refractive index": {"bar": "missed, with an error in a change of 4.1% among films, against a bar of 3.5% and 19% for predicting no change", "least_change_taken_as_resolved": "7%"}, "dielectric constant κ": {"bar": "missed, with an error in a change of 37% (45% among films), against a bar of 15% and 90% for predicting no change", "least_change_taken_as_resolved": "57%"}, "Tauc gap": {"bar": "missed, with an error in a change of 23%, against a bar of 9% and 39% for predicting no change", "least_change_taken_as_resolved": "26%"}, "mean bond length": {"bar": "missed, with an error in a change of 2.7% among films, against a bar of 2% and 22% for predicting no change", "least_change_taken_as_resolved": "4%"}, "mean coordination number": {"bar": "missed, with an error in a change of 13% (15% among films), against a bar of 10% and 69% for predicting no change", "least_change_taken_as_resolved": "17%"}}}, "atoms_in_the_cell": {"Mg": 2, "N": 24, "O": 36, "Si": 35}, "density_g_per_cm3": 2.721, "youngs_modulus_gpa": 138.82, "mean_coordination": 4.0, "mean_bond_length_angstrom": 1.705, "formation_energy_ev_per_atom": -2.101, "static_dielectric_constant": 6.527, "refractive_index": 1.724, "tauc_gap_ev": 5.114, "bulk_modulus_gpa": 92.11, "shear_modulus_gpa": 55.58, "electronic_dielectric_constant": 2.915, "hse06_gap_between_levels_at_gamma_ev": 4.868, "failures": [], "structure_from_the_learned_potential": {"cubic_cell_side_angstrom": 10.606, "positions_angstrom": {"Mg": [[7.545, 8.646, 7.57], [5.857, 5.361, 8.105]], "N": [[9.131, 6.408, 2.514], [7.966, 8.285, 3.775], [4.001, 5.511, 7.038], [2.504, 9.925, 10.185], [2.012, 5.757, 9.109], [1.589, 7.195, 6.76], [8.668, 4.406, 0.338], [1.858, 4.219, 6.904], [9.074, 5.828, 5.356], [5.334, 3.221, 7.278], [9.792, 2.038, 1.402], [0.507, 7.537, 4.209], [6.12, 2.641, 10.034], [3.114, 3.132, 2.78], [0.477, 4.359, 2.259], [4.308, 1.122, 0.918], [8.337, 0.473, 3.274], [6.974, 2.42, 1.73], [10.415, 6.006, 0.002], [0.379, 3.461, 9.605], [8.833, 3.318, 3.677], [3.194, 0.772, 3.604], [8.62, 2.053, 9.697], [7.203, 9.555, 5.785]], "O": [[6.579, 0.047, 0.443], [5.169, 9.389, 3.953], [6.389, 2.242, 4.455], [5.839, 5.661, 9.947], [4.511, 0.864, 8.817], [2.578, 4.049, 0.474], [9.493, 7.788, 7.192], [0.771, 9.706, 7.193], [8.354, 8.756, 1.006], [0.212, 1.442, 3.466], [5.613, 7.186, 5.285], [6.415, 8.241, 9.906], [0.252, 0.679, 9.888], [4.304, 7.422, 0.644], [1.792, 1.316, 1.2], [0.127, 10.039, 1.583], [9.868, 10.19, 5.196], [8.161, 9.895, 9.112], [9.913, 3.43, 6.164], [1.396, 3.151, 4.591], [3.204, 3.256, 8.73], [7.266, 6.644, 7.426], [3.12, 6.503, 4.732], [6.61, 6.972, 1.622], [9.366, 5.25, 8.139], [2.697, 9.054, 5.064], [1.012, 1.52, 6.462], [7.462, 3.919, 6.041], [2.858, 5.907, 2.272], [3.112, 8.72, 2.569], [0.551, 8.068, 9.14], [6.85, 1.147, 7.857], [1.719, 7.599, 0.746], [3.633, 2.642, 5.694], [9.339, 0.795, 7.377], [5.232, 4.637, 4.885]], "Si": [[7.387, 9.401, 10.491], [2.289, 5.808, 7.42], [3.577, 3.652, 7.112], [5.925, 1.528, 0.743], [7.671, 3.032, 0.198], [10.337, 2.912, 2.829], [2.246, 4.424, 2.01], [2.828, 2.372, 4.304], [8.276, 0.886, 8.54], [5.995, 3.36, 5.615], [3.038, 7.405, 1.628], [3.137, 1.57, 2.056], [9.793, 4.756, 9.625], [7.593, 2.097, 3.305], [10.573, 0.284, 6.492], [9.898, 0.598, 2.382], [9.634, 6.902, 4.103], [0.471, 8.19, 7.555], [3.546, 9.675, 3.825], [1.209, 10.581, 0.406], [1.118, 6.884, 10.065], [8.381, 9.899, 4.583], [4.49, 5.998, 5.425], [6.329, 8.544, 4.743], [2.028, 4.064, 9.572], [8.826, 4.124, 5.196], [3.689, 0.392, 10.11], [9.82, 5.306, 1.428], [10.207, 2.095, 10.331], [8.782, 6.287, 7.013], [7.99, 7.624, 2.144], [1.9, 7.593, 5.081], [0.863, 3.121, 6.134], [5.663, 2.047, 8.5], [5.773, 6.959, 0.199]]}}, "structure_relaxed_by_dft": {"cubic_cell_side_angstrom": 10.585, "positions_angstrom": {"Mg": [[7.502, 8.623, 7.576], [5.845, 5.347, 8.083]], "N": [[9.099, 6.391, 2.518], [7.941, 8.277, 3.769], [3.992, 5.5, 7.023], [2.491, 9.877, 10.167], [2.003, 5.75, 9.099], [1.576, 7.185, 6.744], [8.644, 4.4, 0.339], [1.855, 4.217, 6.896], [9.058, 5.823, 5.352], [5.318, 3.209, 7.255], [9.781, 2.026, 1.412], [0.505, 7.54, 4.19], [6.096, 2.627, 10.014], [3.108, 3.123, 2.775], [0.484, 4.356, 2.258], [4.302, 1.085, 0.918], [8.327, 0.473, 3.272], [6.954, 2.418, 1.73], [10.385, 5.997, 0.005], [0.378, 3.458, 9.587], [8.819, 3.316, 3.673], [3.185, 0.768, 3.601], [8.604, 2.072, 9.665], [7.191, 9.532, 5.791]], "O": [[6.584, 0.038, 0.451], [5.17, 9.383, 3.943], [6.379, 2.224, 4.449], [5.841, 5.639, 9.926], [4.507, 0.837, 8.796], [2.584, 4.031, 0.473], [9.463, 7.79, 7.18], [0.777, 9.698, 7.184], [8.358, 8.725, 0.998], [0.233, 1.431, 3.477], [5.597, 7.172, 5.266], [6.421, 8.222, 9.866], [0.231, 0.666, 9.873], [4.284, 7.424, 0.602], [1.795, 1.316, 1.182], [0.14, 10.006, 1.592], [9.859, 10.158, 5.183], [8.162, 9.886, 9.087], [9.888, 3.422, 6.161], [1.384, 3.177, 4.573], [3.195, 3.24, 8.71], [7.238, 6.631, 7.415], [3.107, 6.481, 4.72], [6.578, 6.976, 1.622], [9.346, 5.247, 8.121], [2.704, 9.032, 5.064], [1.031, 1.521, 6.426], [7.441, 3.914, 6.034], [2.886, 5.897, 2.26], [3.125, 8.707, 2.561], [0.541, 8.058, 9.126], [6.837, 1.148, 7.832], [1.7, 7.584, 0.765], [3.607, 2.632, 5.688], [9.328, 0.817, 7.342], [5.215, 4.619, 4.868]], "Si": [[7.396, 9.381, 10.465], [2.282, 5.806, 7.411], [3.564, 3.647, 7.095], [5.912, 1.514, 0.744], [7.641, 3.031, 0.195], [10.333, 2.908, 2.84], [2.25, 4.421, 2.007], [2.81, 2.364, 4.294], [8.271, 0.901, 8.511], [5.98, 3.344, 5.602], [3.039, 7.398, 1.617], [3.133, 1.561, 2.05], [9.769, 4.746, 9.608], [7.584, 2.092, 3.298], [10.565, 0.292, 6.468], [9.889, 0.59, 2.389], [9.616, 6.89, 4.096], [0.465, 8.183, 7.541], [3.545, 9.659, 3.824], [1.204, 10.548, 0.401], [1.106, 6.876, 10.053], [8.36, 9.891, 4.587], [4.478, 5.981, 5.413], [6.32, 8.532, 4.739], [2.024, 4.058, 9.555], [8.807, 4.12, 5.189], [3.678, 0.359, 10.082], [9.794, 5.294, 1.43], [10.185, 2.094, 10.319], [8.758, 6.286, 7.0], [7.968, 7.611, 2.147], [1.896, 7.579, 5.067], [0.861, 3.125, 6.123], [5.642, 2.036, 8.478], [5.761, 6.948, 0.189]]}}, "run_times": ["melt and quench on the learned potential PET-MAD-S 1.6 (with VASP's single points, to correct its pressure), 6 runs (97 to 104 atoms): 5,068 to 9,355 s each on 4 vCPUs (AMD EPYC).", "r²SCAN+rVV10 relaxation in VASP, 6 runs (97 to 104 atoms): 272 to 1,177 s each on 16 vCPUs (AMD EPYC, Intel Xeon).", "r²SCAN response to a field in VASP, 4 runs (97 to 104 atoms): 1,063 to 1,757 s each on 16 vCPUs (AMD EPYC, Intel Xeon).", "r²SCAN+rVV10 force constants in VASP, 4 runs (97 to 104 atoms): 483 to 791 s each on 16 vCPUs (AMD EPYC, Intel Xeon).", "r²SCAN+rVV10 elastic constants in VASP, 6 runs (97 to 104 atoms): 592 to 1,017 s each on 16 vCPUs (AMD EPYC, Intel Xeon).", "HSE06 levels in VASP, 4 runs (97 to 104 atoms): 102 to 147 s each on 16 vCPUs (AMD EPYC, Intel Xeon).", "r²SCAN optical spectrum in VASP, 4 runs (97 to 104 atoms): 336 to 569 s each on 16 vCPUs (AMD EPYC, Intel Xeon)."]}